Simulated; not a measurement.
{"series": "Ions by the loss of NHMe from MMe3(NHMe), in the gas", "what_changes": "the central atom, M", "about": "These values are gathered from the members' own records, and the series may have further members that aren't given here. A pair of members is compared in the methods that have both. The methods disagree on it if two put it in opposite orders, each by more than any stated margin, and it's otherwise too close to tell if one is within that margin. Signs are counted likewise. A percentage is null where the mean size is within the margin. Agreement between methods doesn't show that they're right.", "quantities": [{"quantity": "the threshold at 0 K of dissociative attachment, with the electron on what is lost, in eV", "methods_and_checks": ["A threshold is the least energy that an electron has to bring for the parts at rest, with no barrier or resonance calculated, and a negative one means that the step gives out energy. Single points in PySCF, in a triple-zeta basis with diffuse functions (quadruple zeta for CCSD(T)), on ωB97X-D3(BJ) structures, with a shared spin–orbit shift and, unless the value is vertical, zero-point energy. A member may never have been made. Each ion has the lowest form that any start reached. Other isomers weren't searched for, and may lie lower. Thresholds of attachment aren't checked against measurements."], "members": [{"member": "e⁻ + SiMe3(NHMe) → SiMe3 + NHMe⁻", "ωB97M-V": 4.03, "PBE0-D3(BJ)": 3.85, "r²SCAN-D4": 3.75, "B2GP-PLYP-D3(BJ)": 3.95, "CCSD(T)": 3.94}, {"member": "e⁻ + GeMe3(NHMe) → GeMe3 + NHMe⁻", "ωB97M-V": 3.09, "PBE0-D3(BJ)": 3.07, "r²SCAN-D4": 2.96, "B2GP-PLYP-D3(BJ)": 3.15, "CCSD(T)": 3.15}, {"member": "e⁻ + SnMe3(NHMe) → SnMe3 + NHMe⁻", "ωB97M-V": 2.58, "PBE0-D3(BJ)": 2.55, "r²SCAN-D4": 2.44, "B2GP-PLYP-D3(BJ)": 2.61, "CCSD(T)": 2.62}], "agreement": {"margin": 0.05, "all methods": {"on_each_member's_sign": {"agree": 3, "disagree": 0}, "on_each_pair's_order": {"agree": 3, "disagree": 0}}, "PBE0-D3(BJ) against ωB97M-V": {"on_each_member's_sign": {"agree": 3, "disagree": 0}, "on_each_pair's_order": {"agree": 3, "disagree": 0}, "mean_difference": -0.0767, "mean_absolute_difference_as_percent_of_the_mean_size": 2.4, "mean_absolute_difference_in_changes_between_members_as_percent_of_their_mean_size": 11.0}, "r²SCAN-D4 against ωB97M-V": {"on_each_member's_sign": {"agree": 3, "disagree": 0}, "on_each_pair's_order": {"agree": 3, "disagree": 0}, "mean_difference": -0.183, "mean_absolute_difference_as_percent_of_the_mean_size": 5.7, "mean_absolute_difference_in_changes_between_members_as_percent_of_their_mean_size": 10.3}, "B2GP-PLYP-D3(BJ) against ωB97M-V": {"on_each_member's_sign": {"agree": 3, "disagree": 0}, "on_each_pair's_order": {"agree": 3, "disagree": 0}, "mean_difference": 0.00333, "mean_absolute_difference_as_percent_of_the_mean_size": 1.8, "mean_absolute_difference_in_changes_between_members_as_percent_of_their_mean_size": 9.7}, "CCSD(T) against ωB97M-V": {"on_each_member's_sign": {"agree": 3, "disagree": 0}, "on_each_pair's_order": {"agree": 3, "disagree": 0}, "mean_difference": 0.00333, "mean_absolute_difference_as_percent_of_the_mean_size": 2.0, "mean_absolute_difference_in_changes_between_members_as_percent_of_their_mean_size": 10.3}}}, {"quantity": "the threshold at 0 K of dissociative ionisation, in eV", "methods_and_checks": ["A threshold is the least energy that an electron has to bring for the parts at rest, with no barrier or resonance calculated, and a negative one means that the step gives out energy. Single points in PySCF, in a triple-zeta basis with diffuse functions (quadruple zeta for CCSD(T)), on ωB97X-D3(BJ) structures, with a shared spin–orbit shift and, unless the value is vertical, zero-point energy. A member may never have been made. Each ion has the lowest form that any start reached. Other isomers weren't searched for, and may lie lower. The check that follows covers only the members that are marked as within it. On 16 measured thresholds of dissociative ionisation (of halomethanes, three hydrides and three carbonyls), ωB97M-V is off by a mean of 0.25 eV (2.1%), which passes the limit of 3% that was set beforehand, as do its trends."], "members": [{"member": "e⁻ + SiMe3(NHMe) → SiMe3⁺ + NHMe + 2 e⁻", "ωB97M-V": 10.46, "PBE0-D3(BJ)": 10.36, "r²SCAN-D4": 10.29, "B2GP-PLYP-D3(BJ)": 10.47, "CCSD(T)": 10.64}, {"member": "e⁻ + GeMe3(NHMe) → GeMe3⁺ + NHMe + 2 e⁻", "ωB97M-V": 9.71, "PBE0-D3(BJ)": 9.6, "r²SCAN-D4": 9.57, "B2GP-PLYP-D3(BJ)": 9.76, "CCSD(T)": 9.91}, {"member": "e⁻ + SnMe3(NHMe) → SnMe3⁺ + NHMe + 2 e⁻", "ωB97M-V": 9.27, "PBE0-D3(BJ)": 9.12, "r²SCAN-D4": 9.09, "B2GP-PLYP-D3(BJ)": 9.26, "CCSD(T)": 9.41}], "agreement": {"margin": 0.05, "all methods": {"on_each_member's_sign": {"agree": 3, "disagree": 0}, "on_each_pair's_order": {"agree": 3, "disagree": 0}}, "PBE0-D3(BJ) against ωB97M-V": {"on_each_member's_sign": {"agree": 3, "disagree": 0}, "on_each_pair's_order": {"agree": 3, "disagree": 0}, "mean_difference": -0.12, "mean_absolute_difference_as_percent_of_the_mean_size": 1.2, "mean_absolute_difference_in_changes_between_members_as_percent_of_their_mean_size": 4.2}, "r²SCAN-D4 against ωB97M-V": {"on_each_member's_sign": {"agree": 3, "disagree": 0}, "on_each_pair's_order": {"agree": 3, "disagree": 0}, "mean_difference": -0.163, "mean_absolute_difference_as_percent_of_the_mean_size": 1.7, "mean_absolute_difference_in_changes_between_members_as_percent_of_their_mean_size": 3.4}, "B2GP-PLYP-D3(BJ) against ωB97M-V": {"on_each_member's_sign": {"agree": 3, "disagree": 0}, "on_each_pair's_order": {"agree": 3, "disagree": 0}, "mean_difference": 0.0167, "mean_absolute_difference_as_percent_of_the_mean_size": 0.2, "mean_absolute_difference_in_changes_between_members_as_percent_of_their_mean_size": 5.0}, "CCSD(T) against ωB97M-V": {"on_each_member's_sign": {"agree": 3, "disagree": 0}, "on_each_pair's_order": {"agree": 3, "disagree": 0}, "mean_difference": 0.173, "mean_absolute_difference_as_percent_of_the_mean_size": 1.8, "mean_absolute_difference_in_changes_between_members_as_percent_of_their_mean_size": 5.0}}}, {"quantity": "the threshold at 0 K of dissociative attachment, with the electron on what remains, in eV", "methods_and_checks": ["A threshold is the least energy that an electron has to bring for the parts at rest, with no barrier or resonance calculated, and a negative one means that the step gives out energy. Single points in PySCF, in a triple-zeta basis with diffuse functions (quadruple zeta for CCSD(T)), on ωB97X-D3(BJ) structures, with a shared spin–orbit shift and, unless the value is vertical, zero-point energy. A member may never have been made. Each ion has the lowest form that any start reached. Other isomers weren't searched for, and may lie lower. Thresholds of attachment aren't checked against measurements."], "members": [{"member": "e⁻ + SiMe3(NHMe) → SiMe3⁻ + NHMe", "ωB97M-V": 3.49, "PBE0-D3(BJ)": 3.41, "r²SCAN-D4": 3.32, "B2GP-PLYP-D3(BJ)": 3.53, "CCSD(T)": 3.46}, {"member": "e⁻ + GeMe3(NHMe) → GeMe3⁻ + NHMe", "ωB97M-V": 2.26, "PBE0-D3(BJ)": 2.24, "r²SCAN-D4": 2.08, "B2GP-PLYP-D3(BJ)": 2.35, "CCSD(T)": 2.32}, {"member": "e⁻ + SnMe3(NHMe) → SnMe3⁻ + NHMe", "ωB97M-V": 1.4, "PBE0-D3(BJ)": 1.35, "r²SCAN-D4": 1.17, "B2GP-PLYP-D3(BJ)": 1.41, "CCSD(T)": 1.42}], "agreement": {"margin": 0.05, "all methods": {"on_each_member's_sign": {"agree": 3, "disagree": 0}, "on_each_pair's_order": {"agree": 3, "disagree": 0}}, "PBE0-D3(BJ) against ωB97M-V": {"on_each_member's_sign": {"agree": 3, "disagree": 0}, "on_each_pair's_order": {"agree": 3, "disagree": 0}, "mean_difference": -0.05, "mean_absolute_difference_as_percent_of_the_mean_size": 2.1, "mean_absolute_difference_in_changes_between_members_as_percent_of_their_mean_size": 2.9}, "r²SCAN-D4 against ωB97M-V": {"on_each_member's_sign": {"agree": 3, "disagree": 0}, "on_each_pair's_order": {"agree": 3, "disagree": 0}, "mean_difference": -0.193, "mean_absolute_difference_as_percent_of_the_mean_size": 8.1, "mean_absolute_difference_in_changes_between_members_as_percent_of_their_mean_size": 2.9}, "B2GP-PLYP-D3(BJ) against ωB97M-V": {"on_each_member's_sign": {"agree": 3, "disagree": 0}, "on_each_pair's_order": {"agree": 3, "disagree": 0}, "mean_difference": 0.0467, "mean_absolute_difference_as_percent_of_the_mean_size": 2.0, "mean_absolute_difference_in_changes_between_members_as_percent_of_their_mean_size": 3.8}, "CCSD(T) against ωB97M-V": {"on_each_member's_sign": {"agree": 3, "disagree": 0}, "on_each_pair's_order": {"agree": 3, "disagree": 0}, "mean_difference": 0.0167, "mean_absolute_difference_as_percent_of_the_mean_size": 1.5, "mean_absolute_difference_in_changes_between_members_as_percent_of_their_mean_size": 4.3}}}]}